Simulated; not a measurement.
{"formula": "Sr4BiO(PO4)3", "space_group": "P2_1/m", "property": "spin–orbit splittings at the band edges", "method": {"name": "r²SCAN with spin–orbit coupling", "program": "dft", "known_error": "In our tests on 11 semiconductors with no atom heavier than tellurium, r²SCAN's split-off energies were typically 5% under the measured ones (in Carrier and Wei, arXiv:cond-mat/0403409), while its gaps are usually too narrow, and its spin splittings have had only one test against measurement (Sakano et al., arXiv:1205.3005)."}, "notes": ["The bands, and so the gap, were made self-consistent with spin–orbit coupling, with no atom moved.", "The crystal has an inversion, which with time reversal keeps every level twofold, so no band's spins are split.", "Coordinates of k are in the reciprocal axes of the conventional cell.", "The remaining notes are on the crystal's structure and ground state.", "With spin–orbit coupling a gap in r²SCAN is usually too narrow, so it needn't be nearer the real one than the gap without."], "caution": "The crystal's structure or ground state is in some doubt; see the notes after the results.", "structure": {"cell": {"a": 9.63, "b": 7.27, "c": 9.804, "beta": 119.72}, "sites": [["Sr", "2e", 0.0106, 0.25, 0.2354], ["Sr", "2e", 0.2283, 0.25, 0.9818], ["Sr", "4f", 0.3374, 0.0016, 0.6739], ["Bi", "2e", 0.7638, 0.25, 0.7605], ["P", "2e", 0.3882, 0.25, 0.362], ["P", "2e", 0.63, 0.25, 0.0365], ["P", "2e", 0.965, 0.25, 0.5946], ["O", "2e", 0.1476, 0.25, 0.6726], ["O", "2e", 0.3312, 0.25, 0.4833], ["O", "2e", 0.5228, 0.25, 0.8561], ["O", "2e", 0.5274, 0.25, 0.1177], ["O", "2e", 0.5718, 0.25, 0.4419], ["O", "2e", 0.8846, 0.25, 0.4149], ["O", "2e", 0.9692, 0.25, 0.9688], ["O", "4f", 0.0949, 0.5806, 0.3518], ["O", "4f", 0.2631, 0.577, 0.9072], ["O", "4f", 0.3218, 0.0801, 0.2523]], "relaxed_in": "r²SCAN", "starting_structure": "a calculated one from the Materials Project"}, "values": {"r²SCAN_gap_without_the_coupling_eV": 4.71, "r²SCAN_gap_with_the_coupling_eV": 3.98, "valence_top_at": "near k = (0, 0.42, 0.5)", "conduction_bottom_at": "near k = (0.21, 0.46, −0.5)", "valence_spin_splitting_meV": 0, "valence_spin_splitting_coefficient_α_eV_Å": 0, "conduction_spin_splitting_meV": 0, "conduction_spin_splitting_coefficient_α_eV_Å": 0}, "ground_state": {"method": "r²SCAN", "program": "dft", "energy_above_hull_meV_per_atom": 7, "magnetic_order": "none"}, "notes_on_the_results": {"notes": ["Without the coupling, neither edge is a threefold level that lies clear of the other bands, so no split-off energy is given.", "The remaining notes are on the crystal's structure and ground state.", "The ground state's band edges weren't searched for again with spin–orbit coupling, so its gap with that may be too wide.", "Without spin–orbit coupling, a wide gap in r²SCAN of an oxide of Bi is typically within about 10% of the measured edge of absorption."]}, "run_times": {"this_property": ["r²SCAN+SOC single point with band energies (42 atoms, 16 k-points, with a search for the band edges over many further k-points): 33 s on 16 vCPUs (AMD EPYC)."]}}